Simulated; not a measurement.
{"material": "Ce(001) on WB(110) (α-MoB structure)", "family": "metal films on borides", "design": {"metal": "Ce(001)", "substrate": "WB(110)"}, "interface": "Ce(001) on WB(110) (α-MoB structure)", "metal_structure": "fcc", "model": "A clean film on a clean face, at 0 K. It is strained to a common cell with at least six of its atoms to a layer, and never to a smaller one or a multiple of that, even where the two lattices match, so it usually meets the face at many different sites. The work of adhesion is the work to part them, or twice the metal's surface energy if that is less. The contact angle follows from it by the Young–Dupré equation.", "method": "r²SCAN+rVV10 with PAW at 450 eV, in the DFT code. The learned potential PET-MAD searched for the face's reconstruction and the film's placing, and DFT relaxed the lowest that it found, with the ceramic's lower half held and the film's outer layers rigid. There is no dipole correction. Each material's crystal and surface energy, and an insulator's band edges, were calculated once beforehand, and aren't among this design's timed runs.", "check_against_measurements": {"summary": "The work of adhesion was compared with published wetting, mostly read at second hand (Samsonov 1973, Passerone 2006 and 2007, and others). Nearly all is of liquid drops, whose works were divided by 0.78, the median ratio of the liquids' measured tensions to the calculated surface energies. On 18 pairs, changes were 1.21 J/m² off, against 1.36 for predicting none. All 18 were calculated to wet fully, though 13 were measured at over 90°, perhaps on oxidised faces. Each value is then twice the metal's surface energy, whatever the substrate. With one disputed pair, Cu on TiB₂, the method is no better than predicting no change. The height is unchecked. Those pairs are all on TiB₂, ZrB₂ and HfB₂, so the other borides are unchecked, as are films of Sb, Bi and compounds.", "properties": {"work of adhesion": {"bar": "missed, with an error in a change of 1.21 J/m² where at most 0.45 was allowed, and 55% of signs right where 80% were needed", "least_change_taken_as_resolved": "1.3 J/m²"}}}, "caution": "Some of these results are doubtful; see the notes after them.", "work_of_adhesion_J_per_m2": 2.92, "work_to_part_J_per_m2": 3.12, "work_to_part_before_sides_relax_J_per_m2": 4.07, "work_to_part_by_PET_MAD_J_per_m2": 3.1, "given_back_as_sides_relax_J_per_m2": {"film": 0.64, "ceramic": 0.32}, "contact_angle_degrees": 0, "metal_surface_energy_J_per_m2": 1.46, "ceramic_surface_energy_mean_of_both_faces_J_per_m2": 2.87, "first_layer_above_highest_ceramic_atom_angstrom": 2.13, "first_layer_to_nearest_ceramic_atom": {"Ce–W": {"least_angstrom": 3.12, "mean_angstrom": 3.22, "film_atoms": 11, "film_atoms_near_the_least": 10, "near_means_within_angstrom": 0.35}, "Ce–B": {"least_angstrom": 2.54, "mean_angstrom": 2.66, "film_atoms": 11, "film_atoms_near_the_least": 11, "near_means_within_angstrom": 0.35}}, "in_the_top_angstrom_of_a_cell_of_the_bare_face": "4 B and 2 W", "area_angstrom2": 111.8, "film_principal_strains": [-0.0043, -0.044], "angle_as_laid_between_film_shortest_in_plane_bond_and_face_shortest_repeat_degrees": 46.2, "k_mesh": [6, 1, 1], "crystals": ["WB is indexed in I41/amd, with a = 3.124 Å, c = 16.869 Å, as DFT relaxed it. It started from the Crystallography Open Database's entry 9008954, which PET-MAD relaxed first."], "structure_relaxed_by_PET_MAD": {"cell_angstrom": [[-1.119, 4.273, 0.0], [-23.918, -8.547, 0.0], [0.0, 0.0, 28.294]], "elements": ["W", "W", "W", "W", "W", "W", "B", "B", "B", "B", "B", "B", "W", "W", "W", "W", "W", "W", "B", "B", "B", "B", "B", "B", "W", "W", "W", "W", "W", "W", "B", "B", "B", "B", "B", "B", "W", "W", "W", "W", "W", "W", "B", "B", "B", "B", "B", "B", "W", "W", "W", "W", "W", "W", "B", "B", "B", "B", "B", "B", "W", "W", "W", "W", "W", "W", "B", "B", "B", "B", "B", "B", "W", "W", "W", "W", "W", "W", "B", "B", "B", "B", "B", "B", "W", "W", "W", "W", "W", "W", "B", "B", "B", "B", "B", "B", "Ce", "Ce", "Ce", "Ce", "Ce", "Ce", "Ce", "Ce", "Ce", "Ce", "Ce", "Ce", "Ce", "Ce", "Ce", "Ce", "Ce", "Ce", "Ce", "Ce", "Ce", "Ce", "Ce", "Ce", "Ce", "Ce", "Ce", "Ce", "Ce", "Ce", "Ce", "Ce", "Ce", "Ce", "Ce", "Ce", "Ce", "Ce", "Ce", "Ce", "Ce", "Ce", "Ce", "Ce"], "positions_angstrom": [[-23.372, -7.26, 5.686], [-8.173, 1.287, 5.686], [-15.772, -2.986, 5.686], [-16.861, -5.558, 5.686], [-1.662, 2.989, 5.686], [-9.262, -1.284, 5.686], [-18.068, -3.57, 5.5], [-1.749, 0.703, 5.5], [-10.468, 0.703, 5.5], [-23.286, -4.975, 5.501], [-6.967, -0.702, 5.501], [-14.567, -4.975, 5.501], [-21.85, -3.428, 6.635], [-5.532, 0.845, 6.635], [-13.131, -3.428, 6.635], [-19.505, -5.117, 6.636], [-3.186, -0.843, 6.636], [-11.905, -0.843, 6.636], [-19.586, -2.877, 6.113], [-3.267, 1.396, 6.113], [-10.867, -2.877, 6.113], [-21.764, -5.667, 6.105], [-5.445, -1.394, 6.105], [-14.164, -1.394, 6.105], [-23.933, -5.141, 7.755], [-7.615, -0.868, 7.755], [-15.214, -5.141, 7.755], [-17.424, -3.406, 7.755], [-1.105, 0.868, 7.755], [-9.824, 0.868, 7.755], [-17.563, -5.741, 7.761], [-2.363, 2.806, 7.761], [-9.963, -1.468, 7.761], [-22.675, -7.08, 7.761], [-7.475, 1.467, 7.761], [-15.075, -2.806, 7.761], [-21.264, -5.568, 8.805], [-4.945, -1.295, 8.805], [-13.664, -1.295, 8.805], [-20.092, -2.978, 8.805], [-3.774, 1.295, 8.805], [-11.374, -2.978, 8.805], [-18.868, -4.941, 8.805], [-2.549, -0.668, 8.805], [-11.268, -0.668, 8.805], [-22.488, -3.606, 8.805], [-6.17, 0.668, 8.805], [-13.769, -3.606, 8.805], [-23.356, -7.258, 9.961], [-8.145, 1.289, 9.944], [-15.725, -2.998, 9.961], [-16.886, -5.565, 9.952], [-1.715, 2.998, 9.974], [-9.299, -1.294, 9.945], [-18.116, -3.605, 9.966], [-1.814, 0.691, 9.987], [-10.534, 0.663, 9.957], [-23.248, -4.946, 9.976], [-6.914, -0.666, 9.966], [-14.502, -4.961, 9.976], [-21.819, -3.418, 10.992], [-5.487, 0.879, 10.963], [-13.075, -3.437, 11.004], [-19.547, -5.137, 10.984], [-3.242, -0.831, 11.004], [-11.94, -0.882, 11.008], [-19.403, -2.803, 11.013], [-3.123, 1.502, 11.052], [-10.701, -2.82, 11.018], [-21.964, -5.749, 11.026], [-5.607, -1.452, 10.977], [-14.315, -1.497, 11.04], [-23.933, -5.097, 12.162], [-7.56, -0.845, 12.113], [-15.144, -5.15, 12.153], [-17.437, -3.458, 12.136], [-1.187, 0.872, 12.18], [-9.853, 0.812, 12.112], [-17.526, -5.753, 12.229], [-2.402, 2.843, 12.3], [-9.907, -1.477, 12.239], [-22.72, -7.071, 12.251], [-7.746, 1.382, 12.755], [-15.057, -2.843, 12.276], [-21.23, -5.552, 13.12], [-5.021, -1.269, 13.115], [-13.577, -1.314, 13.168], [-20.126, -3.003, 13.107], [-3.911, 1.322, 13.173], [-11.356, -3.018, 13.15], [-18.902, -4.994, 13.17], [-2.698, -0.666, 13.243], [-11.24, -0.744, 13.207], [-22.456, -3.564, 13.187], [-6.169, 0.731, 13.095], [-13.667, -3.601, 13.224], [-13.016, -3.467, 15.872], [-11.45, -0.64, 15.807], [-16.844, -5.76, 14.832], [-15.725, -3.21, 14.894], [-21.803, -3.387, 15.762], [-20.648, -0.883, 15.744], [-25.754, -5.431, 14.944], [-24.497, -2.868, 14.878], [-30.554, -7.914, 15.549], [-28.638, -4.93, 15.85], [-33.961, -5.869, 14.764], [-13.694, -0.704, 18.12], [-10.75, -2.262, 17.92], [-17.955, -1.733, 17.521], [-15.675, -3.484, 17.592], [-22.538, -3.126, 18.329], [-19.73, -4.75, 18.4], [-26.615, -4.102, 18.043], [-23.85, -6.268, 17.436], [-31.375, -5.453, 17.824], [-28.207, -7.019, 17.628], [-32.674, -8.211, 17.635], [-12.958, -2.974, 20.483], [-11.292, -0.254, 20.483], [-17.408, -4.139, 20.483], [-15.742, -1.42, 20.483], [-21.859, -5.305, 20.483], [-20.193, -2.585, 20.483], [-26.309, -6.47, 20.483], [-24.644, -3.751, 20.483], [-30.76, -7.636, 20.483], [-29.094, -4.916, 20.483], [-33.545, -6.082, 20.483], [-13.517, -0.837, 22.794], [-10.732, -2.391, 22.794], [-17.968, -2.002, 22.794], [-15.183, -3.556, 22.794], [-22.418, -3.168, 22.794], [-19.634, -4.722, 22.794], [-26.869, -4.333, 22.794], [-24.084, -5.887, 22.794], [-31.319, -5.499, 22.794], [-28.534, -7.053, 22.794], [-32.985, -8.218, 22.794]]}, "structure_relaxed_by_DFT": {"cell_angstrom": [[-1.119, 4.273, 0.0], [-23.918, -8.547, 0.0], [0.0, 0.0, 28.294]], "elements": ["W", "W", "W", "W", "W", "W", "B", "B", "B", "B", "B", "B", "W", "W", "W", "W", "W", "W", "B", "B", "B", "B", "B", "B", "W", "W", "W", "W", "W", "W", "B", "B", "B", "B", "B", "B", "W", "W", "W", "W", "W", "W", "B", "B", "B", "B", "B", "B", "W", "W", "W", "W", "W", "W", "B", "B", "B", "B", "B", "B", "W", "W", "W", "W", "W", "W", "B", "B", "B", "B", "B", "B", "W", "W", "W", "W", "W", "W", "B", "B", "B", "B", "B", "B", "W", "W", "W", "W", "W", "W", "B", "B", "B", "B", "B", "B", "Ce", "Ce", "Ce", "Ce", "Ce", "Ce", "Ce", "Ce", "Ce", "Ce", "Ce", "Ce", "Ce", "Ce", "Ce", "Ce", "Ce", "Ce", "Ce", "Ce", "Ce", "Ce", "Ce", "Ce", "Ce", "Ce", "Ce", "Ce", "Ce", "Ce", "Ce", "Ce", "Ce", "Ce", "Ce", "Ce", "Ce", "Ce", "Ce", "Ce", "Ce", "Ce", "Ce", "Ce"], "positions_angstrom": [[-23.372, -7.26, 5.686], [-8.173, 1.287, 5.686], [-15.772, -2.986, 5.686], [-16.861, -5.558, 5.686], [-1.662, 2.989, 5.686], [-9.262, -1.284, 5.686], [-18.068, -3.57, 5.5], [-1.749, 0.703, 5.5], [-10.468, 0.703, 5.5], [-23.286, -4.975, 5.501], [-6.967, -0.702, 5.501], [-14.567, -4.975, 5.501], [-21.85, -3.428, 6.635], [-5.532, 0.845, 6.635], [-13.131, -3.428, 6.635], [-19.505, -5.117, 6.636], [-3.186, -0.843, 6.636], [-11.905, -0.843, 6.636], [-19.586, -2.877, 6.113], [-3.267, 1.396, 6.113], [-10.867, -2.877, 6.113], [-21.764, -5.667, 6.105], [-5.445, -1.394, 6.105], [-14.164, -1.394, 6.105], [-23.933, -5.141, 7.755], [-7.615, -0.868, 7.755], [-15.214, -5.141, 7.755], [-17.424, -3.406, 7.755], [-1.105, 0.868, 7.755], [-9.824, 0.868, 7.755], [-17.563, -5.741, 7.761], [-2.363, 2.806, 7.761], [-9.963, -1.468, 7.761], [-22.675, -7.08, 7.761], [-7.475, 1.467, 7.761], [-15.075, -2.806, 7.761], [-21.264, -5.568, 8.805], [-4.945, -1.295, 8.805], [-13.664, -1.295, 8.805], [-20.092, -2.978, 8.805], [-3.774, 1.295, 8.805], [-11.374, -2.978, 8.805], [-18.868, -4.941, 8.805], [-2.549, -0.668, 8.805], [-11.268, -0.668, 8.805], [-22.488, -3.606, 8.805], [-6.17, 0.668, 8.805], [-13.769, -3.606, 8.805], [-23.365, -7.252, 9.964], [-8.149, 1.293, 9.944], [-15.736, -2.991, 9.967], [-16.877, -5.573, 9.958], [-1.706, 2.99, 9.972], [-9.285, -1.296, 9.943], [-18.107, -3.608, 9.963], [-1.81, 0.685, 9.98], [-10.519, 0.667, 9.952], [-23.255, -4.947, 9.97], [-6.929, -0.669, 9.973], [-14.509, -4.957, 9.975], [-21.817, -3.42, 10.989], [-5.491, 0.885, 10.964], [-13.072, -3.423, 10.994], [-19.544, -5.139, 10.991], [-3.255, -0.84, 10.993], [-11.936, -0.872, 10.997], [-19.408, -2.81, 11.005], [-3.132, 1.497, 11.032], [-10.696, -2.812, 11.003], [-21.95, -5.748, 11.007], [-5.596, -1.447, 10.961], [-14.301, -1.485, 11.022], [-23.92, -5.097, 12.154], [-7.547, -0.838, 12.117], [-15.13, -5.117, 12.155], [-17.442, -3.467, 12.145], [-1.19, 0.841, 12.168], [-9.854, 0.798, 12.113], [-17.522, -5.759, 12.239], [-2.409, 2.813, 12.277], [-9.896, -1.486, 12.231], [-22.712, -7.074, 12.243], [-7.747, 1.372, 12.747], [-15.04, -2.812, 12.263], [-21.211, -5.555, 13.112], [-5.015, -1.294, 13.101], [-13.561, -1.275, 13.161], [-20.142, -3.008, 13.106], [-3.908, 1.292, 13.162], [-11.364, -3.007, 13.13], [-18.859, -4.98, 13.206], [-2.7, -0.682, 13.214], [-11.218, -0.727, 13.19], [-22.474, -3.586, 13.192], [-6.163, 0.71, 13.116], [-13.67, -3.583, 13.22], [-12.962, -3.181, 15.819], [-11.248, -0.324, 15.757], [-16.785, -5.921, 14.852], [-15.628, -3.22, 14.873], [-21.862, -3.505, 15.792], [-20.623, -0.971, 15.762], [-25.878, -5.398, 14.941], [-24.449, -2.919, 14.864], [-30.826, -7.93, 15.546], [-28.64, -4.906, 15.8], [-33.981, -5.835, 14.822], [-13.923, -0.702, 17.932], [-10.855, -2.232, 18.076], [-17.98, -1.747, 17.668], [-15.814, -3.479, 18.076], [-22.911, -2.879, 18.33], [-19.856, -4.536, 18.387], [-26.799, -4.028, 18.237], [-24.209, -6.153, 17.401], [-31.628, -5.289, 17.869], [-28.33, -6.862, 17.834], [-33.129, -8.093, 18.083], [-13.131, -2.813, 20.458], [-11.465, -0.094, 20.458], [-17.581, -3.979, 20.458], [-15.915, -1.259, 20.458], [-22.032, -5.144, 20.458], [-20.366, -2.425, 20.458], [-26.482, -6.31, 20.458], [-24.816, -3.59, 20.458], [-30.933, -7.475, 20.458], [-29.267, -4.756, 20.458], [-33.718, -5.921, 20.458], [-13.69, -0.677, 22.768], [-10.905, -2.231, 22.768], [-18.141, -1.842, 22.768], [-15.356, -3.396, 22.768], [-22.591, -3.008, 22.768], [-19.806, -4.562, 22.768], [-27.042, -4.173, 22.768], [-24.257, -5.727, 22.768], [-31.492, -5.339, 22.768], [-28.707, -6.892, 22.768], [-33.158, -8.058, 22.768]]}, "work_of_adhesion_is_capped": "The calculated work to part is larger than the metal's own work of cohesion, so the work of adhesion is the latter. The work to part is the interface's, and a margin of under about 0.1 J/m² doesn't settle which would break first.", "notes_on_the_results": {"warnings": ["The first layer's atoms have moved sideways against one another by 1.2 Å in rms, so that layer has turned or rearranged under the rest of the film, and the results are for that structure. In PET-MAD this placing takes 3.10 J/m² to part, against a median of 3.00 for all 16.", "Relaxed from where they part, the two sides would give 3.43 J/m². The work to part is less, since a side lies lower when it's relaxed as it was first made."]}, "run_times": ["search of a film's placings with PET-MAD (140 atoms): 164 s on 16 vCPUs (AMD EPYC).", "r²SCAN+rVV10 relaxation of a slab, 8 runs (44 to 140 atoms): 2,503 to 6,235 s each on 16 vCPUs (AMD EPYC, Intel Xeon).", "r²SCAN+rVV10 relaxation of a slab, 2 runs (96 atoms): 123 to 194 s each on 16 vCPUs (AMD EPYC)."]}